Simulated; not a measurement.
{"formula": "VO2", "space_group": "C2/m", "property": "core-level shift in X-ray photoemission", "of": {"line": "V 2p", "reference": "vanadium, in space group 229"}, "method": {"name": "r²SCAN without a U or spin–orbit coupling, with a core electron lifted to the Fermi level on one atom in a supercell of 72 atoms, and the valence electrons relaxed (ΔSCF). Our own script subtracts the reference crystal's result", "program": "VASP 6.6.1", "known_error": "Our only tests on magnets were ten lines of Fe, Co, Ni, NiO, Co₃Sn₂S₂, CuBi₂O₄ and VN (to which r²SCAN gives moments), of which divalent Cu's lay 1.5 eV below the measured one, and the others from 0.7 below to 0.4 above, while in ionic oxides without moments most lines were about 1 eV too high."}, "notes": ["A positive shift is a higher binding energy than the reference's. The initial-state part is from the level's depth in the ground state, and the screening part is positive where the hole is screened less well than in the reference. Satellites, vibrations and surfaces are left out.", "The level's depth is from the crystal's own cell, and the screening part from two runs of the supercell with the same settings, with the hole and without. There the hole's atom is a species of its own, and the others may have softer PAW files.", "The reference was calculated at its measured structure.", "The remaining notes are on the crystal's structure and ground state.", "A real form can lie above another if it is made at high pressure or temperature. DFT can also misrank two forms, as r²SCAN puts rutile above anatase, and hcp Co above bcc.", "r²SCAN+U can choose the wrong magnetic order, or give one to a crystal that really has none.", "A U can give moments to a compound with one d electron that really has none, as it does the metal SrVO₃, and VO₂, whose ions really pair."], "caution": "Some of these results are doubtful; see the notes after them.", "structure": {"cell": {"a": 12.042, "b": 3.653, "c": 6.475, "beta": 106.49}, "sites": [["V", "4i", 0.1015, 0, 0.1848], ["V", "4i", 0.1923, 0, 0.7672], ["O", "4i", 0.0604, 0, 0.8724], ["O", "4i", 0.1337, 0, 0.5066], ["O", "4i", 0.2691, 0, 0.1581], ["O", "4i", 0.3623, 0, 0.7895]], "relaxed_in": "r²SCAN+U (U = 1 eV on V)", "starting_structure": "a measured one from the Crystallography Open Database"}, "values": {"binding_energy_shift_eV": null, "counted_from": "the Fermi level", "reference_counted_from": "the Fermi level"}, "ground_state": {"method": "r²SCAN+U", "program": "our DFT code", "energy_above_hull_meV_per_atom": 8, "magnetic_order": "ferromagnetic"}, "notes_on_the_results": {"notes": ["A magnetic oxide or halide that has no gap here may be a false metal, whose orbitals can rearrange throughout the supercell once the hole lowers the symmetry, and so make the hole too cheap. In a cell of 24 atoms a hole's cost differs by 1.02 eV, for that reason or another, so these numbers aren't counted as this crystal's values.", "These are the figures that aren't counted. V1: 512.95 eV, which is 0.85 higher than in vanadium: +1.66 from the level's depth in the ground state, and −0.81 from the screening of the hole. V2: 514.03 eV, which is 1.93 higher than in vanadium: +2.21 from the level's depth in the ground state, and −0.28 from the screening of the hole. Their mean over the atoms is 513.49 eV, which is 1.39 higher than in vanadium: +1.94 from the level's depth in the ground state, and −0.55 from the screening of the hole.", "The spins were started in the crystal's ferromagnetic order, but without its U. The reference, vanadium, is calculated with no moments allowed, so any shift includes what the moments themselves do. The calculated moment on V, if it is real, would split the line into a multiplet. That is left out, since the level is averaged over both spins, so a spectrum's tallest peak may lie elsewhere. The hole changes its atom's valence moment from 1.0 to 2.2 μB at V1 and from 0.6 to 1.6 μB at V2. A real line then has satellites, and this is the energy of its best screened part.", "The remaining notes are on the crystal's structure and ground state.", "The crystal lies 8 meV per atom above another structure of this formula, one from our own calculations in space group P2_1/c.", "The crystal comes out as a metal with its U, which suits insulators: a U favours moments, and an order of charges or orbitals that would open a gap can be missed."]}, "run_times": {"this_property": ["VASP, r²SCAN ground state with its core levels, 2 runs: 14 s (1 atom, 25×25×25 k-mesh) and 16 min (12 atoms, 756 k-points, spin-polarised) on 16 vCPUs (AMD EPYC).", "VASP, r²SCAN ΔSCF core-level binding energy from a ground state and a core-hole run, 5 runs: from 2.9 min (27 atoms, 4×4×4 k-mesh) to 4.9 h (72 atoms, 36 k-points, spin-polarised) on 16 vCPUs (AMD EPYC), summing to 6.4 h.", "Together these used 106 vCPU-hours.", "Its runs, timed or not, include those on its reference."]}}